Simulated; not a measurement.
{"formula": "MgCr4S8", "space_group": "R3m", "property": "orbital make-up of the electronic states", "method": {"name": "r²SCAN, with Löwdin's projections of the states", "program": "our DFT code", "known_error": "In our tests on 61 crystals, our DFT code and VASP agreed within 0.05 eV on a centre and 1 point on a share nine times in ten, but another choice of orbitals often changes a share by 10 to 60% of itself, and typically moves a centre by 0.1 eV, or by 0.3 for an early metal's d and 0.7 for a metal's p."}, "notes": ["Our DFT code projects the states on free atoms' orbitals, made orthogonal by Löwdin's method, and our own script averages over energy, so counts and shares are approximate.", "A shell's centre is the mean energy of the middle 80% of its filled states, over all its element's atoms, and its marks are the means around their 10% and 90% points. Its count includes its share of the bonds, so a formally empty shell has one too.", "Energies are from the Fermi level, and states are counted down to −17 eV. A shell may have gaps between its marks, so its centre is a mean and needn't be a level. Weight in a distant band can pull a mark far out, and the centre too.", "Densities of states are of both spins, and are converged to about 5%, except beside narrow peaks and in dips. Those at the Fermi level are averaged over about 0.1 eV, so beside a steep edge they take in its tail.", "The rest of the states lies in shells that aren't named, such as most elements' outer s, or in no orbital, as between the atoms. Most metals' empty p shells aren't projected on, so their neighbours' counts and shares take in part of that weight.", "The remaining notes are on the crystal's structure and ground state.", "Without a U, r²SCAN can turn an insulating sulfide or selenide with moments into a metal, as r²SCAN did GaV₄S₈ in our tests, though most such metals had no gap in HSE06 either.", "r²SCAN can give a metal moments that are too large, or that the real one lacks, and can choose the wrong order."], "caution": "The crystal's structure or ground state is in some doubt; see the notes after the results.", "structure": {"cell": {"a": 6.935, "c": 17.143}, "sites": [["Mg", "3a", 0, 0, 0], ["Cr", "3a", 0, 0, 0.4985], ["Cr", "9b", 0.1726, 0.8274, 0.3341], ["S", "3a", 0, 0, 0.2654], ["S", "3a", 0, 0, 0.7484], ["S", "9b", 0.1573, 0.8427, 0.585], ["S", "9b", 0.175, 0.825, 0.0809]], "relaxed_in": "r²SCAN", "starting_structure": "a calculated one from the Materials Project"}, "values": {"filled_shells": {"Cr 3d": {"electrons_per_atom": 4.7, "centre_eV": -2.32, "lower_mark_eV": -5.7, "upper_mark_eV": -0.7}, "S 3p": {"electrons_per_atom": 4.7, "centre_eV": -2.92, "lower_mark_eV": -4.9, "upper_mark_eV": -0.9}}, "states_at_the_fermi_level_per_eV_per_atom": 0.23, "mean_states_per_eV_per_atom_in_ranges_from_the_fermi_level": {"−1.5 to 0 eV": 0.74, "−0.3 to 0 eV": 0.27, "0 to 0.3 eV": 0.48, "0 to 1.5 eV": 0.13}, "shares_at_the_fermi_level_percent": {"S 3p": 63, "Cr 3d": 34, "the rest": 3}, "states_at_the_fermi_level_per_eV_per_atom_of_its_element": {"Cr 3d": 0.26, "S 3p": 0.24}}, "ground_state": {"method": "r²SCAN", "program": "our DFT code", "energy_above_hull_meV_per_atom": 94, "magnetic_order": "ferromagnetic"}, "notes_on_the_results": {"notes": ["Within 1.5 eV of the Fermi level the density of states, per eV and atom and averaged over about 0.1 eV, is highest (1.15) at −1.20 eV. Unaveraged, it is under 0.002, as in a gap or a very light band, from about +0.35 to +0.95 eV.", "The remaining notes are on the crystal's structure and ground state.", "Another structure of this formula, one from the Materials Project in space group F-43m, lies 13 meV per atom below the crystal."]}, "run_times": {"this_property": ["Our DFT code, r²SCAN single point with density of states (13 atoms, 6×6×6 k-mesh, 12×12×12 k-mesh for the density of states, spin-polarised): 78 s on 16 vCPUs (AMD EPYC)."]}}